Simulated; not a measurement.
{"material": "amorphous SiO₂/largely crystalline HfO₂ with an oxide layer of Ac, at 10.9×10¹⁴ cations/cm²", "family": "thinner and thicker dipole layers between amorphous silica and largely crystalline hafnia", "design": {"dopant": "Ac", "codopant": null, "share": 50, "cations": 12}, "added_cations_1e14_per_cm2": {"Ac": 10.88}, "method": "Learned potentials made this structure. NEP89 quenched the two films, and PET-MAD relaxed them, and then, with every mass set to 25 u, melted the middle of the stack at 5000 K, held it at 3200 K for 4.5 ps, cooled it to 1400 K in 9 ps and then to 100 K, and relaxed it. r²SCAN at 500 eV (PAW, Γ point, dipole correction) then relaxed it for up to 12 steps, towards 0.12 eV/Å. Atoms tagged 0 stayed where the potentials put them, and those tagged 2 moved as one body. The undoped stacks' and crystalline oxides' values were calculated beforehand in the DFT code, with the same PAW files. A threshold shift is the vacuum step of a blank, which is the same stack with a layer of HfO₂, less this stack's. The blank's layer has as many cations as this one. What HSE06 adds to the blank is taken from a blank with eight. No cell was tested for whether bonds still join the silica to the hafnia.", "check_against_measurements": "At this dose the method failed its check. With La, Al and Y, mean shifts from the blank were 0.37 V off, where predicting no shift gives 0.29, though the three came out in the measured order. From the stack with no layer, which wasn't the check's zero, they were 0.20 V off. The measured values were interpolated or scaled from other doses, and the other elements and quantities are unchecked at this one. No measured shift was compared for Ac.", "limits": "There is no silicon channel, gate metal or fixed charge, and the layer was put at the interface by hand. The potentials have no explicit long-range electrostatics. PET-MAD's energies favour large dipoles more than r²SCAN's do, so it probably exaggerates differences between layers. The slab's free faces can set its gap. The melt's height is fixed by an assumed volume for each oxide, which the added thickness mostly repeats.", "note": "This is one small glass. Its step scatters from glass to glass by 0.6 to 1.2 V, depending on the layer, so only the mean of many is a prediction. A state's shares are as the DFT code divides it among the atoms, and another division would give other shares.", "zero_of_the_shifts": "The blank only adds HfO₂ to HfO₂, which should shift nothing, yet its vacuum step lies 0.41 ± 0.05 V from that of the stack with no layer, for an unknown cause. So the zero of these shifts is unsure by about that much, and those from the blank were mostly more negative than the measured ones.", "threshold_shift_of_all_cells_V": {"mean": -0.761, "standard_error": 0.081, "cells": 127, "mean_from_the_stack_with_no_layer": -0.349}, "r2SCAN": {"vacuum_step_hafnia_less_silica_eV": 0.31, "slab_gap_eV": 3.469, "highest_filled_state_shares": {"O": 0.92, "Si": 0.0, "Hf": 0.01, "Ac": 0.08}, "lowest_empty_state_shares": {"O": 0.7, "Si": 0.27, "Hf": 0.0, "Ac": 0.03}, "threshold_shift_V": -2.589, "largest_force_left_eV_per_angstrom": 0.099, "dopants": {"Ac": {"effective_coordination_number": 5.58, "oxygen_bond_angstrom": 2.536, "share_of_its_oxygens_on_Si": 0.23, "share_of_its_oxygens_on_Hf": 0.63}}, "Si_O_Si_bridges": 44, "oxygens_on_one_Si": 7, "O_O_bonds": 0}, "structure_from_the_learned_potentials": {"cell_angstrom": [10.5, 10.5, 32.0], "elements": "O O O Si O O Si O O Si Si Si O O Si Si O Si O Si O Si Si Si O O Si O Si O O O Si Si O O Si O O Si O O Si O O O O O O O O O O Si O Si Si O O Si O O O O O O O O Si O O O O Hf Hf O O O O O O O O Hf Hf O O Hf O O O Hf O O O O Hf Hf O O O O Hf O Hf O O O Hf O Hf Hf O O O O O Hf Hf Hf O O O Hf Hf O O Hf O Hf O O O Hf O Hf O O O O Hf O Hf O O Ac Ac O Ac O O Ac O O Ac O Ac O O Ac Ac Ac Ac O O O Ac O O O O O O Ac", "tags": "011011110011110001000010000011011101011110111101000011001110011110001010212112212221211212111111112222111222212212111221122122111222221121122211111111111111111111111111111111", "positions_angstrom": [[9.99, 1.163, 5.573], [6.403, 1.825, 10.507], [5.788, 0.859, 12.796], [6.334, 0.602, 7.363], [10.224, 8.21, 9.562], [0.78, 0.006, 17.574], [9.947, 0.72, 13.755], [0.924, 7.768, 11.899], [8.33, 4.993, 8.065], [7.31, 4.896, 9.329], [0.036, 1.844, 9.514], [3.787, 7.963, 9.662], [7.567, 10.122, 11.276], [0.354, 3.111, 10.503], [10.016, 8.405, 7.953], [2.273, 7.023, 7.183], [2.165, 5.665, 6.285], [7.827, 5.773, 11.44], [5.89, 4.426, 8.649], [10.462, 2.546, 6.362], [2.137, 4.033, 8.354], [7.879, 7.685, 6.139], [3.293, 4.083, 12.239], [8.198, 4.75, 6.448], [9.816, 9.944, 7.452], [5.176, 10.099, 6.811], [4.969, 8.501, 7.033], [7.59, 0.715, 6.344], [5.119, 1.663, 11.494], [6.973, 6.315, 10.127], [8.616, 7.689, 7.577], [4.578, 3.052, 12.122], [0.391, 3.133, 12.157], [10.498, 7.127, 10.746], [2.608, 6.528, 8.708], [8.008, 4.275, 10.682], [9.007, 10.452, 6.127], [1.971, 3.225, 12.623], [3.041, 4.71, 10.739], [7.55, 0.723, 10.076], [2.112, 10.08, 12.048], [3.49, 7.952, 6.588], [7.108, 10.294, 12.822], [9.175, 6.665, 11.536], [9.045, 1.286, 9.884], [7.537, 9.016, 18.832], [8.546, 9.016, 5.376], [10.441, 1.605, 12.524], [6.987, 0.029, 8.728], [0.841, 7.789, 7.232], [8.214, 6.169, 5.606], [1.482, 3.083, 6.001], [4.096, 7.409, 11.071], [1.393, 8.927, 12.946], [6.249, 7.796, 6.295], [5.566, 3.624, 7.25], [2.052, 5.124, 9.558], [7.121, 5.8, 12.873], [1.274, 0.807, 9.812], [2.477, 4.132, 6.769], [10.492, 2.224, 7.945], [8.299, 0.535, 13.678], [3.893, 0.89, 10.739], [2.784, 9.229, 9.607], [3.582, 5.193, 13.361], [5.664, 2.043, 7.563], [4.088, 3.887, 6.622], [4.992, 8.235, 8.621], [2.493, 0.045, 10.553], [6.736, 4.058, 6.202], [0.688, 5.787, 10.106], [9.41, 3.754, 6.018], [3.564, 0.349, 24.61], [0.547, 4.03, 22.623], [2.152, 5.606, 25.095], [6.81, 2.019, 22.874], [9.886, 8.796, 22.252], [8.772, 2.107, 26.575], [8.774, 9.103, 26.576], [1.25, 2.071, 22.955], [1.037, 0.356, 24.81], [6.288, 3.857, 24.81], [0.715, 9.107, 26.622], [3.669, 6.815, 20.455], [10.068, 0.355, 26.202], [5.989, 2.29, 17.906], [7.282, 0.225, 16.557], [2.153, 9.106, 25.096], [3.195, 7.144, 18.521], [8.773, 5.607, 26.577], [6.752, 0.276, 20.63], [8.354, 5.236, 21.138], [4.237, 4.886, 19.979], [9.348, 0.545, 21.365], [7.104, 5.511, 22.894], [3.633, 4.24, 16.643], [0.772, 7.366, 22.625], [4.692, 3.89, 18.284], [8.816, 7.35, 24.618], [3.523, 9.104, 26.568], [8.816, 0.351, 24.619], [0.714, 2.107, 26.623], [6.549, 0.256, 18.449], [1.398, 0.473, 20.771], [8.263, 9.142, 20.833], [6.289, 0.358, 24.81], [3.563, 3.853, 24.612], [1.035, 3.856, 24.807], [4.816, 7.356, 26.197], [9.938, 8.994, 19.554], [7.404, 9.107, 25.103], [2.151, 2.107, 25.095], [1.78, 7.254, 20.907], [5.962, 2.106, 26.624], [9.325, 3.391, 21.689], [1.798, 5.601, 23.106], [7.632, 3.52, 15.621], [4.816, 0.355, 26.196], [10.068, 3.855, 26.201], [2.281, 2.322, 20.346], [0.625, 2.382, 18.959], [1.038, 7.355, 24.809], [6.289, 7.357, 24.812], [6.157, 7.278, 22.497], [4.816, 3.856, 26.196], [5.963, 5.605, 26.624], [4.933, 8.306, 21.054], [7.88, 1.991, 21.234], [1.863, 9.19, 22.998], [7.403, 2.107, 25.102], [3.521, 2.104, 26.566], [3.523, 5.607, 26.567], [0.716, 5.605, 26.622], [10.068, 7.355, 26.201], [4.512, 6.17, 22.285], [0.482, 0.147, 22.596], [3.565, 7.352, 24.611], [4.966, 9.707, 17.961], [7.012, 9.097, 22.861], [8.813, 3.854, 24.619], [7.403, 5.607, 25.104], [5.962, 9.108, 26.623], [10.405, 0.529, 19.292], [7.051, 3.697, 20.48], [9.139, 5.444, 19.318], [0.538, 6.904, 18.81], [5.867, 1.831, 15.414], [3.936, 1.931, 21.453], [2.363, 5.986, 15.511], [6.644, 8.999, 13.58], [3.276, 2.419, 18.668], [8.279, 3.608, 17.947], [2.371, 8.315, 14.057], [0.054, 9.655, 13.642], [4.912, 10.496, 22.361], [7.564, 7.203, 20.988], [3.032, 9.389, 16.593], [10.318, 1.207, 15.223], [10.06, 4.24, 12.92], [6.148, 7.368, 17.475], [5.071, 7.246, 13.278], [9.364, 9.328, 16.271], [5.007, 3.906, 22.39], [8.18, 7.24, 16.133], [3.555, 1.06, 15.776], [9.976, 5.854, 22.144], [1.651, 2.39, 16.662], [1.657, 4.041, 21.02], [8.519, 1.362, 19.008], [6.319, 5.052, 17.916], [0.912, 7.741, 16.633], [0.412, 4.639, 16.199], [4.476, 7.437, 15.67], [8.896, 5.23, 14.737]]}, "structure_after_r2SCAN": {"cell_angstrom": [10.5, 10.5, 32.0], "elements": "O O O Si O O Si O O Si Si Si O O Si Si O Si O Si O Si Si Si O O Si O Si O O O Si Si O O Si O O Si O O Si O O O O O O O O O O Si O Si Si O O Si O O O O O O O O Si O O O O Hf Hf O O O O O O O O Hf Hf O O Hf O O O Hf O O O O Hf Hf O O O O Hf O Hf O O O Hf O Hf Hf O O O O O Hf Hf Hf O O O Hf Hf O O Hf O Hf O O O Hf O Hf O O O O Hf O Hf O O Ac Ac O Ac O O Ac O O Ac O Ac O O Ac Ac Ac Ac O O O Ac O O O O O O Ac", "tags": "011011110011110001000010000011011101011110111101000011001110011110001010212112212221211212111111112222111222212212111221122122111222221121122211111111111111111111111111111111", "positions_angstrom": [[9.99, 1.163, 5.573], [6.49, 1.747, 10.55], [5.652, 0.522, 12.645], [6.334, 0.602, 7.363], [10.191, 8.192, 9.545], [-0.057, -0.871, 17.34], [9.807, 0.521, 13.643], [0.994, 7.718, 11.764], [8.33, 4.993, 8.065], [7.31, 4.896, 9.329], [0.032, 1.8, 9.508], [3.781, 7.93, 9.658], [7.532, 9.907, 11.16], [0.265, 3.066, 10.498], [10.016, 8.405, 7.953], [2.273, 7.023, 7.183], [2.165, 5.665, 6.285], [7.79, 5.772, 11.441], [5.89, 4.426, 8.649], [10.462, 2.546, 6.362], [2.137, 4.033, 8.354], [7.879, 7.685, 6.139], [3.253, 3.84, 12.156], [8.198, 4.75, 6.448], [9.816, 9.944, 7.452], [5.176, 10.099, 6.811], [4.969, 8.501, 7.033], [7.59, 0.715, 6.344], [5.129, 1.498, 11.406], [6.987, 6.321, 10.093], [8.616, 7.689, 7.577], [4.588, 2.885, 12.027], [0.397, 2.978, 12.154], [10.472, 7.084, 10.715], [2.608, 6.528, 8.708], [8.004, 4.271, 10.666], [9.007, 10.452, 6.127], [2.017, 2.827, 12.404], [2.997, 4.619, 10.722], [7.589, 0.619, 10.092], [2.118, 10.076, 11.943], [3.49, 7.952, 6.588], [7.003, 10.0, 12.694], [9.165, 6.634, 11.53], [9.079, 1.155, 9.85], [6.927, 8.274, 18.682], [8.546, 9.016, 5.376], [10.262, 1.509, 12.461], [6.987, 0.029, 8.728], [0.841, 7.789, 7.232], [8.214, 6.169, 5.606], [1.482, 3.083, 6.001], [4.077, 7.348, 11.048], [1.43, 8.882, 12.823], [6.249, 7.796, 6.295], [5.566, 3.624, 7.25], [2.032, 5.111, 9.562], [7.048, 5.684, 12.832], [1.307, 0.802, 9.714], [2.477, 4.132, 6.769], [10.492, 2.224, 7.945], [8.194, 0.22, 13.528], [3.937, 0.806, 10.533], [2.754, 9.17, 9.524], [3.438, 4.888, 13.331], [5.664, 2.043, 7.563], [4.088, 3.887, 6.622], [4.992, 8.235, 8.621], [2.504, 0.008, 10.452], [6.736, 4.058, 6.202], [0.635, 5.75, 10.022], [9.41, 3.754, 6.018], [2.721, -0.544, 24.411], [-0.219, 3.158, 22.402], [1.309, 4.713, 24.896], [6.056, 1.165, 22.705], [9.112, 7.922, 22.145], [7.93, 1.214, 26.376], [7.932, 8.21, 26.377], [0.449, 1.18, 22.76], [0.194, -0.537, 24.611], [5.445, 2.964, 24.611], [-0.128, 8.214, 26.423], [2.875, 6.024, 20.186], [9.225, -0.538, 26.003], [5.404, 1.492, 17.786], [6.669, -0.453, 16.333], [1.31, 8.213, 24.897], [2.358, 6.283, 18.215], [7.93, 4.714, 26.378], [6.011, -0.536, 20.448], [7.593, 4.395, 20.942], [3.63, 4.201, 19.796], [8.59, -0.309, 21.238], [6.282, 4.664, 22.692], [3.2, 3.4, 16.537], [0.024, 6.47, 22.356], [4.194, 3.091, 18.231], [7.973, 6.457, 24.419], [2.68, 8.211, 26.369], [7.973, -0.542, 24.42], [-0.129, 1.214, 26.424], [5.939, -0.508, 18.233], [0.679, -0.469, 20.579], [7.544, 8.301, 20.681], [5.446, -0.535, 24.611], [2.72, 2.96, 24.413], [0.192, 2.963, 24.608], [3.973, 6.463, 25.998], [9.245, 8.141, 19.516], [6.561, 8.214, 24.904], [1.308, 1.214, 24.896], [0.949, 6.336, 20.614], [5.119, 1.213, 26.424], [8.588, 2.545, 21.437], [1.015, 4.728, 22.917], [7.139, 2.911, 15.449], [3.973, -0.538, 25.997], [9.225, 2.962, 26.002], [1.548, 1.413, 20.248], [-0.028, 1.475, 18.847], [0.195, 6.462, 24.61], [5.446, 6.464, 24.613], [5.355, 6.421, 22.24], [3.973, 2.963, 25.997], [5.12, 4.713, 26.425], [4.18, 7.475, 20.757], [7.127, 1.147, 21.045], [1.111, 8.268, 22.801], [6.56, 1.214, 24.903], [2.678, 1.211, 26.367], [2.68, 4.714, 26.368], [-0.127, 4.712, 26.423], [9.225, 6.462, 26.002], [3.659, 5.413, 22.086], [-0.264, -0.766, 22.37], [2.722, 6.459, 24.412], [4.361, 8.918, 17.828], [6.213, 8.208, 22.698], [7.97, 2.961, 24.42], [6.56, 4.714, 24.905], [5.12, 8.215, 26.424], [9.676, -0.381, 19.092], [6.266, 2.856, 20.328], [8.435, 4.662, 19.18], [-0.266, 6.149, 18.337], [5.2, 1.324, 15.305], [3.166, 1.092, 21.411], [1.995, 5.309, 15.505], [6.627, 8.675, 13.447], [2.702, 1.669, 18.693], [7.779, 2.764, 17.78], [2.438, 8.263, 13.88], [0.039, 9.533, 13.455], [4.198, 9.659, 22.173], [6.773, 6.353, 20.752], [2.397, 8.732, 16.476], [10.01, 1.021, 15.115], [10.315, 4.15, 13.043], [5.603, 6.582, 17.546], [4.813, 7.011, 13.4], [8.673, 8.696, 15.712], [4.22, 3.113, 22.193], [7.608, 6.578, 16.049], [2.991, 0.419, 15.702], [9.172, 4.97, 22.037], [1.163, 1.801, 16.704], [0.989, 3.158, 20.887], [7.842, 0.548, 18.897], [5.773, 4.225, 17.793], [0.246, 7.025, 16.011], [-0.148, 4.084, 16.508], [3.996, 6.773, 15.65], [8.547, 4.669, 14.769]]}, "run_times": ["melt and quench of 2 cells with the learned potential PET-MAD, 64 runs (174 atoms): 2,699 to 5,147 s each on 4 vCPUs (AMD EPYC, Intel Xeon).", "r²SCAN relaxation, 128 runs (174 atoms): 419 to 4,135 s each on 16 vCPUs (AMD EPYC, Intel Xeon).", "a step, with no result as it stopped with an error, 8 runs: 7 to 9 s each on 16 vCPUs (AMD EPYC, Intel Xeon)."]}